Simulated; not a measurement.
{"formula": "Rh2IrPt", "space_group": "Pmmm", "property": "orbital make-up of the electronic states", "method": {"name": "r²SCAN, with Löwdin's projections of the states", "program": "our DFT code", "known_error": "In our tests on 61 crystals, our DFT code and VASP agreed within 0.05 eV on a centre and 1 point on a share nine times in ten, but another choice of orbitals often changes a share by 10 to 60% of itself, and typically moves a centre by 0.1 eV, or by 0.3 for an early metal's d and 0.7 for a metal's p."}, "notes": ["Our DFT code projects the states on free atoms' orbitals, made orthogonal by Löwdin's method, and our own script averages over energy, so counts and shares are approximate.", "A shell's centre is the mean energy of the middle 80% of its filled states, over all its element's atoms, and its marks are the means around their 10% and 90% points. Its count includes its share of the bonds, so a formally empty shell has one too.", "Energies are from the Fermi level, and states are counted down to −12 eV. A shell may have gaps between its marks, so its centre is a mean and needn't be a level. Weight in a distant band can pull a mark far out, and the centre too.", "Densities of states are of both spins, and are converged to about 5%, except beside narrow peaks and in dips. Those at the Fermi level are averaged over about 0.1 eV, so beside a steep edge they take in its tail.", "The rest of the states lies in shells that aren't named, such as most elements' outer s, or in no orbital, as between the atoms. Most metals' empty p shells aren't projected on, so their neighbours' counts and shares take in part of that weight.", "These states are calculated without spin–orbit coupling, which would split Ir 5d and Pt 5d."], "values": {"filled_shells": {"Rh 4d": {"electrons_per_atom": 8.2, "centre_eV": -3.14, "lower_mark_eV": -6.0, "upper_mark_eV": -0.7}, "Ir 5d": {"electrons_per_atom": 7.8, "centre_eV": -3.74, "lower_mark_eV": -6.3, "upper_mark_eV": -0.9}, "Pt 5d": {"electrons_per_atom": 8.8, "centre_eV": -3.94, "lower_mark_eV": -6.3, "upper_mark_eV": -1.1}}, "states_at_the_fermi_level_per_eV_per_atom": 1.12, "mean_states_per_eV_per_atom_in_ranges_from_the_fermi_level": {"−1.5 to 0 eV": 1.13, "−0.3 to 0 eV": 1.11, "0 to 0.3 eV": 1.25, "0 to 1.5 eV": 0.96}, "shares_at_the_fermi_level_percent": {"Rh 4d": 53, "Ir 5d": 24, "Pt 5d": 18, "the rest": 4}, "states_at_the_fermi_level_per_eV_per_atom_of_its_element": {"Rh 4d": 1.19, "Ir 5d": 1.08, "Pt 5d": 0.82}}, "structure": {"cell": {"a": 2.716, "b": 3.838, "c": 5.451}, "sites": [["Rh", "2q", 0, 0, 0.2425], ["Ir", "1f", 0.5, 0.5, 0], ["Pt", "1h", 0.5, 0.5, 0.5]], "relaxed_in": "r²SCAN", "starting_structure": "a calculated one from the Alexandria database"}, "ground_state": {"method": "r²SCAN", "program": "our DFT code", "energy_above_hull_meV_per_atom": 19, "magnetic_order": "none"}, "notes_on_the_results": {"notes": ["Within 1.5 eV of the Fermi level the density of states, per eV and atom and averaged over about 0.1 eV, is highest (1.76) at +0.40 eV. Within 1.5 eV of the Fermi level it is lowest (0.25) at the upper end of that range.", "The remaining notes are on the crystal's structure and ground state.", "The crystal lies 19 meV per atom above another structure of this formula, one from our own calculations in space group P4/mmm."]}, "run_times": {"this_property": ["Our DFT code, r²SCAN single point with density of states (4 atoms, 819 k-points, 4,896-point k-mesh for the density of states): 52 s on 4 vCPUs (Intel Xeon)."]}}